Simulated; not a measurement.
{"formula": "Li4Sc3PuS8", "space_group": "R-3m", "property": "Bader charges", "method": {"name": "r²SCAN, with Bader's analysis of the density", "program": "our DFT code", "known_error": "In our tests on over 100 crystals, our DFT code's and VASP's mean charges of an element differed by 0.01 e in the median, and by about 0.3 e at most, in perchlorates, where our DFT code's match a calculation with all the electrons."}, "notes": ["A Bader charge is not an oxidation state: in a salt it's usually smaller, and in an alloy it also counts how the atoms share the space.", "Our own script averages the atoms' charges, and gives any maximum of the density on a bond between two like atoms of a non-metal or metalloid to those atoms.", "The values leave out spin–orbit coupling.", "The remaining notes are on the crystal's structure and ground state.", "A partly filled 5f shell has several states in r²SCAN, and a calculation can end in one that is up to 0.1 eV per atom above the lowest, with another gap and another ranking of the magnetic orders.", "r²SCAN puts the filled 5f levels of plutonium too high and the empty ones too low, so the real gap may be much wider than r²SCAN's.", "With spin–orbit coupling a gap in r²SCAN is usually too narrow, so it needn't be nearer the real one than the gap without.", "r²SCAN can choose the wrong magnetic order, or give one to a crystal that really has none."], "caution": "The crystal's structure or ground state is in some doubt; see the notes after the results.", "structure": {"cell": {"a": 7.553, "c": 18.286}, "sites": [["Li", "3a", 0, 0, 0], ["Li", "9e", 0.5, 0, 0], ["Sc", "9d", 0.5, 0, 0.5], ["Pu", "3b", 0, 0, 0.5], ["S", "6c", 0, 0, 0.2461], ["S", "18h", 0.1588, 0.8412, 0.0853]], "relaxed_in": "r²SCAN", "starting_structure": "a calculated one from the Alexandria database"}, "values": {"mean_charges_e": {"Li": 0.91, "Sc": 1.88, "Pu": 1.79, "S": -1.38}, "mean_basin_volumes_Å3": {"Li": 3.8, "Sc": 10.2, "Pu": 19.0, "S": 29.6}}, "ground_state": {"method": "r²SCAN", "program": "our DFT code", "energy_above_hull_meV_per_atom": 21, "magnetic_order": "ferromagnetic", "kind_of_order_is_decided_in_this_method": false}, "notes_on_the_results": {"notes": ["The remaining notes are on the crystal's structure and ground state.", "The ground state's moments on plutonium are the spins alone, without the orbital moments that spin–orbit coupling brings. The real moments on plutonium, and their order, may be quite different, or they may vanish.", "The magnetic order is undecided, since the lowest states are too close to rank with confidence."]}, "run_times": {"this_property": ["Our DFT code, r²SCAN single point with Bader charges (16 atoms, 5×5×5 k-mesh, spin-polarised): 64 s on 16 vCPUs (Intel Xeon)."]}}